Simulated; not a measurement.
{"formula": "Sc13Ni2", "space_group": "P-1", "property": "magnetic ground state among collinear orders", "method": {"name": "r²SCAN", "program": "dft", "known_error": "On metals with no moment on V to Ni or in an f shell in our tests, it told rightly whether a magnet has a net moment or is an antiferromagnet in 4 of 7, gave moments to 7 of 18 that have no magnetic order, and made weak magnets' moments several times too large. Its competing phases and elements may have used any of our builds. Put on one zero, their energies agreed within 0.13 meV per atom in nine of ten, but about one magnetic run in fifty ended in another state."}, "notes": ["The moments are spins alone, and a site's is that within a sphere whose radius is about 0.4 of its atom's shortest bond.", "A label such as Sc1 counts that element's sites, in the structure's order.", "r²SCAN can give a metal moments that are too large, or that the real one lacks, and can choose the wrong order."], "caution": "Some of these results are doubtful; see the notes after them.", "values": {"magnetic_order": "antiferromagnetic", "kind_of_order_is_decided_in_this_method": false, "net_moment_μB_per_formula_unit": 0.0, "site_moments_μB": {"Sc1": [0.21, -0.21], "Sc2": [0.04, -0.04], "Sc3": [0.27, -0.27], "Sc4": [0.04, -0.04], "Sc5": [0.07, -0.07], "Sc6": [0.17, -0.17]}, "list_of_orders": [{"order": "the ground state's order (spins opposed in all of the Sc6–Sc6 pairs at 3.03 Å)", "energy_meV_per_magnetic_atom": -1.1}, {"order": "spins opposed in none of the Sc6–Sc6 pairs at 3.03 Å, none of the Sc5–Sc6 pairs at 3.15 Å and all at 5.35 Å", "energy_meV_per_magnetic_atom": -0.9}, {"order": "parallel spins", "energy_meV_per_magnetic_atom": 0}]}, "structure": {"cell": {"a": 6.089, "b": 7.562, "c": 8.319, "alpha": 63.94, "beta": 80.16, "gamma": 80.91}, "sites": [["Sc", "1a", 0, 0, 0], ["Sc", "2i", 0.0302, 0.2059, 0.3412], ["Sc", "2i", 0.1837, 0.6414, 0.3594], ["Sc", "2i", 0.2461, 0.5859, 0.0011], ["Sc", "2i", 0.2835, 0.353, 0.7651], ["Sc", "2i", 0.4443, 0.0582, 0.1565], ["Sc", "2i", 0.4899, 0.7676, 0.5694], ["Ni", "2i", 0.185, 0.0743, 0.6691]], "relaxed_in": "r²SCAN", "starting_structure": "a calculated one from the Alexandria database"}, "ground_state": {"method": "r²SCAN", "program": "dft", "energy_above_hull_meV_per_atom": 85}, "notes_on_the_results": {"notes": ["By their coarse meshes of k-points, the list's energies can be several meV off.", "The magnetic order is undecided, since the lowest states are too close to rank with confidence. One of them has a net moment of 2.6 μB per formula unit, and the values are for another. Spins are opposed in all of the Sc6–Sc6 pairs at 3.04 Å and in all of the Sc3–Sc3 pairs at 3.22 Å.", "This is the lowest state found from 41 collinear starts. The list's distances and energies, per magnetic atom, are from rougher runs with fewer k-points, on the structure relaxed from parallel spins. With the two compared states relaxed and with the full k-points, this state lies 2.7 meV per magnetic atom below parallel spins. The list leaves out further states, from +0.7 up. The atoms that count as magnetic here are 38% of the Sc."]}}